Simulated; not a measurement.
{"formula": "Ca2PtGa12", "space_group": "P4/mmm", "property": "plasma frequency and Fermi velocity", "method": {"name": "r²SCAN", "program": "The DFT code and BoltzTraP2 26.3.1", "known_error": "In our tests on 28 metals, its plasma frequencies missed the measured ones by 13% in the median and were mostly too high, most of all in the magnets Fe and FeSn, at 1.7 and 2.6 times the measured."}, "notes": ["BoltzTraP2 interpolated the bands from 507 irreducible k-points. The sums over the Fermi surface are at 300 K, without spin–orbit coupling. The plasma frequency is Drude's, unscreened. All electrons are taken to have one mean free path λ, which isn't calculated. Correlations that make electrons heavier are left out."], "values": {"plasma_frequency_eV": 5.01, "rms_fermi_velocity_1e5_m_per_s": 8.52, "resistivity_times_mean_free_path_1e-16_ohm_m2": 18.0, "lowest_plasma_frequency_eV": 2.31, "highest_plasma_frequency_eV": 5.91, "resistivity_times_mean_free_path_along_best_axis_1e-16_ohm_m2": 13.1, "resistivity_times_mean_free_path_along_worst_axis_1e-16_ohm_m2": 68.6}, "structure": {"cell": {"a": 4.257, "c": 15.958}, "sites": [["Ca", "2g", 0, 0, 0.2496], ["Pt", "1a", 0, 0, 0], ["Ga", "2h", 0.5, 0.5, 0.183], ["Ga", "2h", 0.5, 0.5, 0.3357], ["Ga", "4i", 0, 0.5, 0.0897], ["Ga", "4i", 0, 0.5, 0.4229]], "relaxed_in": "r²SCAN", "starting_structure": "a calculated one from the Alexandria database"}, "ground_state": {"method": "r²SCAN", "program": "dft", "energy_above_hull_meV_per_atom": 4, "magnetic_order": "none"}, "notes_on_the_results": {"notes": ["The plasma frequency is 5.91 eV in the ab plane and 2.31 along c, with a root mean square of 5.01. On their own k-mesh, these sums have 0.26 states per eV and atom at the Fermi level.", "The resistivity times λ is 13.1 × 10⁻¹⁶ Ω m² in the ab plane and 68.6 along c, with a harmonic mean of 18.0.", "The remaining notes are on the crystal's structure and ground state.", "The crystal's relaxation began in space group P4/nbm with 30 atoms in the primitive cell, and ended within 0.03 Å of the higher symmetry of space group P4/mmm."]}, "run_times": {"this_property": ["r²SCAN single point with band energies, 7 runs (15 atoms, 243 k-points): from 12 s (bands at 84 k-points) to 49 s (bands at 320 k-points) on 16 vCPUs, summing to 3.5 min.", "BoltzTraP2, band interpolation and Boltzmann transport, 4 runs (15 atoms, 6 bands): from 5 s (40 irreducible k-points) to 7 s (507 irreducible k-points) on 4 vCPUs (AMD EPYC), summing to 24 s.", "Together these used 57 vCPU-minutes."]}}